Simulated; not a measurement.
{"material": "amorphous SiO₂/largely crystalline HfO₂ with an oxide layer of 75% Ge and 25% Dy", "family": "dipole layers between amorphous silica and largely crystalline hafnia", "design": {"dopant": "Dy", "codopant": "Ge", "share": 75}, "added_cations_1e14_per_cm2": {"Dy": 1.81, "Ge": 5.44}, "method": "Learned potentials made this structure. NEP89 quenched the two films, and PET-MAD relaxed them, and then, with every mass set to 25 u, melted the middle of the stack at 5000 K, held it at 3200 K for 4.5 ps, cooled it to 1400 K in 9 ps and then to 100 K, and relaxed it. r²SCAN in our DFT code at 500 eV (PAW, Γ point, dipole correction) then relaxed it for up to 12 steps, towards 0.12 eV/Å. Atoms tagged 0 stayed where the potentials put them, and those tagged 2 moved as one body. The undoped stacks' and crystalline oxides' values were calculated beforehand in our DFT code, with the same PAW files. A threshold shift is the vacuum step of a blank, which is the same stack with a layer of HfO₂, less this stack's. The learned potential is poor for open 4f shells, so it melted Y in place of Dy, and only the DFT relaxation tells the two apart. There Dy is trivalent, with its 4f electrons held in the core, so their levels are left out of the gap.", "check_against_measurements": "This method missed its check: for six elements, differences between mean shifts were 0.32 V off, where 0.25 was allowed and predicting no change gives 0.44. That supports a large change's direction, and not its size. The other quantities are unchecked. Measured with Dy alone, in other stacks: about −0.25 V from a 1 nm cap, of which an unknown share reached the interface (Van Elshocht et al., Journal of Vacuum Science and Technology B 27, 209, 2009). No measured shift was compared for Ge.", "limits": "There is no silicon channel, gate metal or fixed charge, and the layer was put at the interface by hand. The potentials have no explicit long-range electrostatics. PET-MAD's energies favour large dipoles more than r²SCAN's do, so it probably exaggerates differences between layers. The slab's free faces can set its gap. The melt's height is fixed by an assumed volume for each oxide, which the added thickness mostly repeats.", "note": "This is one small glass. Its step scatters from glass to glass by 0.6 to 1.2 V, depending on the layer, so only the mean of many is a prediction. A state's shares are as our DFT code divides it among the atoms, and another division would give other shares.", "caution": "Some of these results are doubtful; see the notes after them.", "zero_of_the_shifts": "The blank only adds HfO₂ to HfO₂, which should shift nothing, yet its vacuum step lies 0.26 ± 0.05 V from that of the stack with no layer, for an unknown cause. So the zero of these shifts is unsure by about that much, and those from the blank were mostly more negative than the measured ones. This layer's mean shift is negative from the blank and positive from the stack with no layer, so the calculation doesn't show which way it moves a threshold.", "threshold_shift_of_all_cells_V": {"mean": -0.14, "standard_error": 0.072, "cells": 127, "mean_from_the_stack_with_no_layer": 0.128}, "r2SCAN": {"vacuum_step_hafnia_less_silica_eV": -1.534, "slab_gap_eV": 3.794, "highest_filled_state_shares": {"O": 0.94, "Si": 0.04, "Hf": 0.0, "Ge": 0.01, "Dy": 0.01}, "lowest_empty_state_shares": {"O": 0.59, "Si": 0.03, "Hf": 0.11, "Ge": 0.22, "Dy": 0.04}, "threshold_shift_V": 0.182, "largest_force_left_eV_per_angstrom": 0.101, "dopants": {"Dy": {"effective_coordination_number": 4.87, "oxygen_bond_angstrom": 2.22, "share_of_its_oxygens_on_Si": 0.45, "share_of_its_oxygens_on_Hf": 0.36}, "Ge": {"effective_coordination_number": 4.08, "oxygen_bond_angstrom": 1.774, "share_of_its_oxygens_on_Si": 0.39, "share_of_its_oxygens_on_Hf": 0.48}}, "Si_O_Si_bridges": 42, "oxygens_on_one_Si": 12, "O_O_bonds": 0}, "structure_from_the_learned_potentials": {"cell_angstrom": [10.5, 10.5, 29.0], "elements": "O O O O Si O O Si O Si O Si O O O O O Si Si O O Si Si Si O Si O O O Si O O O Si Si O O O Si O Si O O Si O Si O O Si O O O O O Si O O O O O O Si O Si Si O O O Si O O Si O O Hf O O O O O Hf O Hf Hf O O O Hf Hf O Hf Hf O O Hf Hf O O O O O O O O O Hf O O Hf Hf O O O O O O O Hf O O O Hf Hf Hf O Hf Hf O O O Hf O O O Hf O O O Hf O Hf O Hf O O Ge O O O O O Dy O Ge O O O O O O O Ge Ge Dy O Ge Ge", "tags": "11101010110011101010101001111111010100000111000000000001100111001111000111221212221211212222211111112212122121221211212111211122221221122111212211111111111111111111111", "positions_angstrom": [[0.198, 5.865, 19.372], [8.271, 8.488, 9.832], [9.731, 2.563, 11.951], [5.884, 2.443, 5.674], [0.013, 1.29, 11.347], [0.564, 1.267, 5.589], [7.466, 2.02, 12.92], [8.22, 1.629, 8.474], [8.503, 6.026, 9.762], [2.963, 5.977, 10.384], [4.979, 0.571, 7.439], [3.121, 4.092, 7.857], [5.778, 8.461, 13.852], [0.416, 9.209, 9.719], [0.948, 4.305, 13.992], [8.508, 2.124, 5.434], [9.427, 0.076, 11.205], [9.2, 8.319, 6.051], [1.635, 8.357, 9.142], [8.0, 7.351, 5.445], [5.466, 0.799, 10.083], [5.835, 0.018, 8.692], [9.574, 9.067, 10.622], [1.862, 1.843, 8.951], [3.276, 1.653, 5.805], [4.345, 8.025, 9.133], [8.108, 2.035, 10.052], [3.279, 4.859, 9.257], [9.979, 8.106, 11.859], [10.239, 5.295, 13.739], [7.56, 4.167, 11.407], [1.725, 6.895, 9.811], [7.012, 6.582, 7.722], [8.28, 5.629, 11.343], [3.934, 6.487, 6.344], [3.099, 9.051, 9.355], [9.583, 1.3, 7.671], [5.411, 6.386, 5.649], [4.66, 1.943, 6.624], [0.157, 7.94, 5.402], [6.974, 6.236, 6.121], [1.199, 0.89, 12.352], [3.125, 1.876, 9.951], [8.161, 2.68, 11.565], [1.915, 0.639, 7.86], [9.534, 1.0, 6.067], [1.792, 3.168, 7.989], [2.84, 7.321, 5.484], [8.152, 7.243, 8.682], [7.395, 0.229, 8.286], [2.162, 9.77, 5.599], [4.149, 7.168, 7.785], [7.429, 4.682, 5.803], [3.195, 5.057, 6.569], [1.643, 8.293, 5.982], [3.598, 10.47, 11.78], [4.321, 6.976, 10.373], [9.048, 9.944, 5.8], [7.467, 2.858, 7.716], [7.315, 6.756, 12.053], [0.589, 6.762, 13.95], [7.31, 1.719, 14.514], [4.41, 3.12, 7.713], [1.981, 0.748, 6.214], [4.195, 1.252, 10.972], [0.578, 1.716, 9.901], [5.662, 8.931, 8.951], [1.96, 9.037, 13.29], [7.337, 3.072, 6.108], [9.196, 7.953, 7.654], [1.437, 8.235, 7.579], [2.439, 0.04, 12.915], [2.206, 6.256, 17.975], [0.563, 8.694, 19.884], [2.221, 0.522, 23.17], [0.468, 6.921, 23.594], [9.654, 2.903, 18.02], [2.224, 9.769, 21.586], [8.773, 5.859, 17.385], [5.722, 9.776, 21.582], [9.22, 0.524, 23.168], [5.721, 7.25, 21.783], [9.18, 9.955, 19.493], [5.721, 0.526, 23.167], [7.351, 3.981, 17.741], [6.463, 5.207, 15.404], [5.721, 2.0, 21.777], [7.681, 1.96, 18.063], [7.472, 8.363, 22.066], [7.472, 4.481, 23.539], [5.721, 5.776, 23.171], [0.473, 3.109, 22.068], [3.972, 4.48, 23.543], [0.519, 3.404, 20.014], [9.2, 9.393, 16.107], [2.207, 10.046, 19.476], [9.011, 5.163, 14.782], [5.494, 8.864, 17.777], [2.376, 8.757, 17.971], [3.978, 5.83, 19.679], [0.471, 4.479, 23.539], [9.222, 7.244, 21.773], [0.33, 0.731, 19.605], [7.474, 6.923, 23.593], [9.213, 8.404, 18.215], [7.472, 3.113, 22.065], [2.221, 7.242, 21.78], [7.719, 0.264, 15.114], [3.97, 8.361, 22.07], [9.037, 4.642, 19.276], [7.472, 9.731, 23.541], [0.47, 9.728, 23.537], [7.444, 3.233, 19.913], [2.221, 1.992, 21.778], [3.964, 0.64, 19.645], [4.022, 8.592, 19.924], [3.969, 6.922, 23.598], [5.769, 4.727, 19.355], [9.222, 1.995, 21.779], [4.774, 3.866, 17.46], [4.134, 3.288, 19.901], [2.063, 4.914, 19.497], [3.971, 3.112, 22.068], [7.398, 7.37, 18.15], [8.961, 0.375, 17.554], [3.94, 7.311, 18.247], [2.221, 5.772, 23.172], [5.721, 4.528, 21.584], [3.97, 1.672, 23.594], [3.972, 9.73, 23.543], [3.849, 2.193, 18.282], [7.47, 1.673, 23.592], [9.219, 9.772, 21.583], [9.813, 9.533, 14.211], [5.694, 10.07, 19.451], [9.222, 4.522, 21.582], [0.471, 1.67, 23.597], [7.486, 5.896, 19.694], [0.65, 7.551, 18.076], [3.944, 3.701, 14.774], [9.221, 5.775, 23.165], [7.313, 8.627, 19.841], [0.472, 8.358, 22.065], [2.223, 4.521, 21.587], [7.497, 0.642, 19.636], [7.993, 4.658, 16.127], [2.071, 3.448, 18.106], [3.837, 6.254, 15.937], [2.081, 1.082, 17.99], [3.105, 0.895, 14.172], [7.544, 8.293, 16.235], [2.685, 5.595, 13.879], [4.825, 5.766, 13.219], [0.289, 8.402, 13.384], [2.58, 5.428, 11.793], [0.293, 8.234, 16.292], [5.725, 1.206, 17.813], [9.612, 5.435, 12.236], [7.868, 2.777, 15.633], [4.537, 2.359, 12.154], [5.708, 6.266, 17.917], [0.718, 2.232, 18.621], [4.268, 2.21, 13.884], [5.911, 9.616, 15.619], [5.654, 1.485, 14.704], [5.969, 6.95, 13.107], [4.853, 4.859, 15.991]]}, "structure_after_r2SCAN": {"cell_angstrom": [10.5, 10.5, 29.0], "elements": "O O O O Si O O Si O Si O Si O O O O O Si Si O O Si Si Si O Si O O O Si O O O Si Si O O O Si O Si O O Si O Si O O Si O O O O O Si O O O O O O Si O Si Si O O O Si O O Si O O Hf O O O O O Hf O Hf Hf O O O Hf Hf O Hf Hf O O Hf Hf O O O O O O O O O Hf O O Hf Hf O O O O O O O Hf O O O Hf Hf Hf O Hf Hf O O O Hf O O O Hf O O O Hf O Hf O Hf O O Ge O O O O O Dy O Ge O O O O O O O Ge Ge Dy O Ge Ge", "tags": "11101010110011101010101001111111010100000111000000000001100111001111000111221212221211212222211111112212122121221211212111211122221221122111212211111111111111111111111", "positions_angstrom": [[0.232, 5.525, 19.011], [8.248, 8.451, 9.838], [9.716, 2.446, 12.008], [5.884, 2.443, 5.674], [0.009, 1.198, 11.348], [0.564, 1.267, 5.589], [7.361, 1.847, 12.735], [8.22, 1.629, 8.474], [8.548, 5.975, 9.672], [2.962, 5.992, 10.342], [4.979, 0.571, 7.439], [3.121, 4.092, 7.857], [5.588, 8.219, 13.534], [0.411, 9.239, 9.673], [1.081, 4.054, 13.772], [8.508, 2.124, 5.434], [9.412, -0.006, 11.207], [9.2, 8.319, 6.051], [1.644, 8.387, 9.128], [8.0, 7.351, 5.445], [5.491, 0.794, 10.081], [5.835, 0.018, 8.692], [9.585, 9.008, 10.587], [1.862, 1.843, 8.951], [3.276, 1.653, 5.805], [4.35, 8.033, 9.122], [8.172, 1.996, 10.03], [3.3, 4.872, 9.237], [10.067, 7.941, 11.698], [10.364, 5.022, 13.477], [7.598, 4.096, 11.37], [1.74, 6.922, 9.783], [7.012, 6.582, 7.722], [8.367, 5.524, 11.23], [3.934, 6.487, 6.344], [3.111, 9.067, 9.341], [9.583, 1.3, 7.671], [5.411, 6.386, 5.649], [4.66, 1.943, 6.624], [0.157, 7.94, 5.402], [6.974, 6.236, 6.121], [1.195, 0.727, 12.32], [3.142, 1.856, 9.914], [8.171, 2.603, 11.53], [1.915, 0.639, 7.86], [9.534, 1.0, 6.067], [1.792, 3.168, 7.989], [2.84, 7.321, 5.484], [8.152, 7.243, 8.682], [7.395, 0.229, 8.286], [2.162, 9.77, 5.599], [4.149, 7.168, 7.785], [7.429, 4.682, 5.803], [3.195, 5.057, 6.569], [1.643, 8.293, 5.982], [3.61, 10.396, 11.711], [4.33, 6.984, 10.37], [9.048, 9.944, 5.8], [7.467, 2.858, 7.716], [7.428, 6.635, 12.002], [0.649, 6.509, 13.771], [7.275, 1.428, 14.291], [4.41, 3.12, 7.713], [1.981, 0.748, 6.214], [4.187, 1.203, 10.931], [0.594, 1.696, 9.929], [5.668, 8.93, 8.945], [2.038, 8.841, 13.17], [7.337, 3.072, 6.108], [9.196, 7.953, 7.654], [1.437, 8.235, 7.579], [2.447, -0.123, 12.844], [2.206, 5.91, 17.572], [0.574, 8.358, 19.493], [2.224, 0.187, 22.772], [0.472, 6.586, 23.196], [9.672, 2.583, 17.649], [2.228, 9.434, 21.188], [8.862, 5.57, 17.022], [5.725, 9.441, 21.184], [9.223, 0.188, 22.77], [5.724, 6.914, 21.385], [9.188, 9.656, 19.112], [5.724, 0.191, 22.769], [7.421, 3.712, 17.418], [6.557, 4.889, 15.084], [5.724, 1.664, 21.379], [7.681, 1.667, 17.686], [7.475, 8.028, 21.668], [7.475, 4.145, 23.141], [5.724, 5.44, 22.773], [0.476, 2.773, 21.67], [3.976, 4.145, 23.145], [0.559, 3.056, 19.618], [9.175, 9.11, 15.776], [2.224, 9.704, 19.081], [9.091, 4.753, 14.438], [5.476, 8.544, 17.406], [2.377, 8.416, 17.577], [4.003, 5.523, 19.278], [0.474, 4.143, 23.141], [9.225, 6.909, 21.375], [0.344, 0.4, 19.202], [7.477, 6.588, 23.195], [9.218, 8.106, 17.839], [7.475, 2.778, 21.667], [2.224, 6.906, 21.382], [7.682, -0.061, 14.773], [3.973, 8.026, 21.672], [9.08, 4.317, 18.92], [7.475, 9.396, 23.143], [0.473, 9.393, 23.139], [7.434, 2.905, 19.536], [2.224, 1.656, 21.38], [3.967, 0.326, 19.256], [4.013, 8.287, 19.537], [3.972, 6.586, 23.2], [5.807, 4.412, 19.005], [9.226, 1.659, 21.381], [4.847, 3.57, 17.186], [4.084, 2.977, 19.524], [2.111, 4.568, 19.094], [3.974, 2.777, 21.67], [7.436, 7.047, 17.778], [8.966, 0.086, 17.192], [3.945, 6.98, 17.835], [2.224, 5.437, 22.774], [5.724, 4.192, 21.186], [3.974, 1.336, 23.196], [3.976, 9.395, 23.145], [3.861, 1.867, 17.905], [7.473, 1.338, 23.194], [9.222, 9.437, 21.185], [9.889, 9.357, 13.951], [5.7, 9.755, 19.067], [9.225, 4.186, 21.184], [0.474, 1.335, 23.199], [7.533, 5.585, 19.327], [0.647, 7.208, 17.696], [3.952, 3.519, 14.68], [9.224, 5.439, 22.768], [7.309, 8.301, 19.449], [0.475, 8.023, 21.667], [2.227, 4.185, 21.189], [7.508, 0.322, 19.262], [8.084, 4.342, 15.807], [2.088, 3.124, 17.679], [3.983, 6.086, 15.714], [2.104, 0.75, 17.6], [3.092, 0.71, 14.124], [7.525, 7.987, 15.865], [2.759, 5.402, 13.773], [4.892, 5.43, 12.988], [0.382, 8.164, 13.23], [2.531, 5.418, 11.719], [0.285, 7.944, 15.933], [5.735, 0.878, 17.446], [9.767, 5.267, 11.981], [7.899, 2.427, 15.417], [4.482, 2.299, 12.115], [5.762, 5.925, 17.54], [0.743, 1.904, 18.205], [4.243, 2.026, 13.814], [5.862, 9.323, 15.308], [5.633, 1.232, 14.552], [5.921, 6.714, 12.827], [4.983, 4.656, 15.788]]}, "notes_on_the_results": {"known_limit": "Where our DFT code holds a lanthanide's 4f shell in the core, it uses pslibrary's PAW files with an added f projector. That projector was set by agreement with VASP, so a repeat in VASP isn't wholly independent. "}, "run_times": ["melt and quench of 2 cells with the learned potential PET-MAD, 64 runs (167 atoms): 2,056 to 4,812 s each on 4 vCPUs (AMD EPYC, Intel Xeon).", "r²SCAN relaxation in our DFT code, 127 runs (167 atoms): 103 to 2,742 s each on 16 vCPUs (AMD EPYC, Intel Xeon).", "HSE06 single point in our DFT code, 4 runs (167 atoms): 572 to 2,752 s each on 16 vCPUs (AMD EPYC, Intel Xeon)."]}